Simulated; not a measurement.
{"formula": "Pb4ZrTi3O12", "space_group": "I4mm", "property": "spin–orbit splittings at the band edges", "method": {"name": "r²SCAN with spin–orbit coupling", "program": "dft", "known_error": "In our tests on 11 semiconductors with no atom heavier than tellurium, r²SCAN's split-off energies were typically 5% under the measured ones (in Carrier and Wei, arXiv:cond-mat/0403409), while its gaps are usually too narrow, and its spin splittings have had only one test against measurement (Sakano et al., arXiv:1205.3005)."}, "notes": ["The bands, and so the gap, were made self-consistent with spin–orbit coupling, with no atom moved.", "Coordinates of k are in the reciprocal axes of the conventional cell.", "The remaining notes are on the crystal's structure and ground state.", "The gap in r²SCAN is typically 20 to 30% too narrow, by our tests."], "values": {"r²SCAN_gap_without_the_coupling_eV": 2.42, "r²SCAN_gap_with_the_coupling_eV": 2.39, "valence_top_at": "near k = (0.02, 0, 1)", "conduction_bottom_at": "zone-boundary point k = (0, 0, 1)", "valence_spin_splitting_meV": 9, "conduction_spin_splitting_meV": 0, "conduction_spin_splitting_coefficient_α_eV_Å": "under 0.05"}, "structure": {"cell": {"a": 7.869, "c": 8.669}, "sites": [["Pb", "8c", 0.241, 0.241, 0], ["Zr", "2a", 0, 0, 0.2853], ["Ti", "2a", 0, 0, 0.7703], ["Ti", "4b", 0, 0.5, 0.2744], ["O", "2a", 0, 0, 0.0594], ["O", "2a", 0, 0, 0.5675], ["O", "4b", 0, 0.5, 0.0734], ["O", "8d", 0.2482, 0, 0.8185], ["O", "8d", 0.2601, 0, 0.3261]], "relaxed_in": "r²SCAN", "starting_structure": "an ordered model of a disordered alloy, made by putting other elements into a structure from the Materials Project or the Crystallography Open Database and relaxing it with the learned potential PET-OMat"}, "ground_state": {"method": "r²SCAN", "program": "dft", "energy_above_hull_meV_per_atom": 17, "magnetic_order": "none"}, "notes_on_the_results": {"notes": ["Without the coupling, neither edge is a threefold level that lies clear of the other bands, so no split-off energy is given.", "Spins at the valence edge: the next level's spin isn't opposed to the edge's. The edge and the nearest level with an opposed spin lie 8.7 meV apart. The edge lies 0.017 Å⁻¹ from the zone-boundary point k = (0, 0, 1), where time reversal makes them meet, and 2.7 meV higher than the band there. At that point the level is fourfold, or nearly, so no one linear coefficient describes it. In the directions that were tried, a step of 0.004 Å⁻¹ parts the two levels nearest the gap as an α of up to 0.08 eV Å would, which doesn't count.", "Spins at the conduction edge: the band's two branches lie within 1 meV of each other. Near the zone-boundary point k = (0, 0, 1) they have no splitting that is linear in k, or one with a coefficient under 0.05 eV Å."]}, "run_times": {"this_property": ["r²SCAN+SOC single point with band energies (20 atoms, 32 k-points, with a search for the band edges over many further k-points): 49 s on 16 vCPUs (AMD EPYC)."]}}